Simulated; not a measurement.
{"formula": "Mg3N2", "space_group": "Ia-3", "property": "Seebeck coefficient against doping and temperature", "of": {"carriers": "electrons"}, "method": {"name": "Boltzmann equation at a constant relaxation time, on HSE06's bands with spin–orbit coupling, as our own script fitted them to its levels and r²SCAN's", "program": "The DFT code and BoltzTraP2 26.3.1"}, "notes": ["BoltzTraP2 interpolated the bands from 54 k-points that symmetry leaves distinct, and misses further points near the edges by about 3 meV.", "Each mass is that of one parabolic band with as many electrons and the same conductivity or Seebeck coefficient.", "While one sign of carrier conducts, the coefficient depends on how the relaxation time changes with energy, and not on its length. The second set of values has scattering in proportion to the density of states, which in doped crystals missed measurements by more, nearly always falling short, and sometimes had the wrong sign.", "The highest power factor is sought among the dopings of 10¹⁷ to 10²¹ per cm³ that give the coefficient the carriers' own sign, and leave the Fermi level within 0.5 eV of the gap.", "Doping only moves the Fermi level in the static crystal's bands, which is crude at 10²¹ per cm³. Phonon drag and polarons are left out, and whether the crystal can be so doped or so heated isn't calculated.", "The remaining notes are on the crystal's structure and ground state.", "The gap in r²SCAN is typically 20 to 30% too narrow, by our tests."], "caution": "Some of these results are doubtful; see the notes after them.", "values": {"net_doping_per_cm3": [1e+18, 1e+19, 1e+20, 1e+21], "seebeck_coefficient_microvolt_per_K": {"300 K": [-298, -124, -32, null], "600 K": [-389, -200, -64, null], "900 K": [-443, -250, -94, null]}, "seebeck_coefficient_with_scattering_by_density_of_states_microvolt_per_K": {"300 K": [-249, -88, -15, null], "600 K": [-337, -153, -33, null], "900 K": [-389, -198, -52, null]}, "conductivity_over_relaxation_time_1e18_per_ohm_m_s": {"300 K": [0.13, 1.2, 10, null], "600 K": [0.12, 1.2, 10, null], "900 K": [0.11, 1.1, 10, null]}, "fermi_level_above_the_conduction_band_bottom_eV": {"300 K": [-0.02, 0.07, 0.32, null], "600 K": [-0.1, 0.04, 0.31, null], "900 K": [-0.21, -0.01, 0.3, null]}, "conductivity_mass_in_electron_masses": {"300 K": [0.22, 0.23, 0.27, null], "600 K": [0.24, 0.24, 0.28, null], "900 K": [0.25, 0.25, 0.28, null]}, "seebeck_mass_in_electron_masses": {"300 K": [0.22, 0.22, 0.23, null], "600 K": [0.22, 0.22, 0.24, null], "900 K": [0.23, 0.23, 0.24, null]}, "highest_power_factor_over_relaxation_time_1e10_W_per_m_K2_s": {"300 K": 1.9, "600 K": 5.2, "900 K": 9.4}, "doping_at_that_power_factor_per_cm3": {"300 K": 9e+18, "600 K": 3e+19, "900 K": 5e+19}, "seebeck_coefficient_at_that_power_factor_microvolt_per_K": {"300 K": -132, "600 K": -135, "900 K": -135}, "gap_of_these_bands_eV": 2.75}, "structure": {"cell": {"a": 9.932}, "sites": [["Mg", "48e", 0.0978, 0.139, 0.6323], ["N", "8a", 0, 0, 0], ["N", "24d", 0.2808, 0, 0.25]], "relaxed_in": "r²SCAN", "starting_structure": "a calculated one from the Materials Project"}, "ground_state": {"method": "r²SCAN", "program": "dft", "energy_above_hull_meV_per_atom": 0, "magnetic_order": "none"}, "notes_on_the_results": {"notes": ["The bands are r²SCAN's, corrected by a fit to HSE06's own levels at 33 k-points. Near the edges the fit misses a point that is left out of it by about 3 meV, on average.", "The bands have a gap of 2.75 eV, against a gap of 2.21 eV in r²SCAN with spin–orbit coupling.", "Within 0.3 eV of their bottom, the conduction bands have minima at Γ (one valley).", "A null Seebeck coefficient at one doping is where the Fermi level would lie over 0.5 eV beyond the gap, which wasn't calculated."], "on_the_method": {"known_error": "In our only tests with gaps over 1 eV in r²SCAN, on three oxides and TiCoSb, whose gaps reach 2.2 eV, it fell short of all 14 measured coefficients, typically by a third."}}, "run_times": {"this_property": ["r²SCAN+SOC single point with band energies, 4 runs (40 atoms, 3×3×3 k-mesh): from 21 s (bands at 11 k-points) to 74 s (bands at 52 k-points) on 16 vCPUs (AMD EPYC), summing to 2.4 min.", "Gaussian-process model of a hybrid's correction to the bands, 3 runs: 1 s each on 4 vCPUs (AMD EPYC), summing to 3 s.", "HSE06+SOC single point with band energies, 5 runs (40 atoms, 2×2×2 k-mesh, bands at 6 k-points, light settings): 2.6 to 3.0 min each on 32 vCPUs (AMD EPYC), summing to 14 min.", "BoltzTraP2, band interpolation and Boltzmann transport (40 atoms, 27 bands, 54 irreducible k-points): 5 s on 4 vCPUs (AMD EPYC).", "BoltzTraP2, band interpolation and search for valleys (40 atoms, 27 bands, 54 irreducible k-points): 2 s on 4 vCPUs (AMD EPYC).", "Together these used 7.9 vCPU-hours."]}}